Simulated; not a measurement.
{"formula": "CrVO4", "space_group": "C2/m", "property": "magnetic ordering temperature, exchange couplings and magnons", "method": {"name": "r²SCAN+U (U = 1 eV on Cr and 1 eV on V) fit to collinear orders' energies, with a classical Monte Carlo", "program": "The DFT code and UppASD 6.0.2", "known_error": "On oxides and fluorides with a U it was mostly too low, and came within a quarter of the measured ordering temperature for 7 of 9 in our first test but only 1 of 11 in a second, where it gave 0.1 to 2 times the measured one, and it was far too high for a ferromagnetic iodide."}, "notes": ["The couplings are from the energies of collinear orders, with the relaxed crystal held. 25 runs were made, in cells of up to 48 atoms. The k-meshes have 18 to 45 points.", "The magnons are from linear spin-wave theory without anisotropy.", "The Curie–Weiss temperature is much rougher than an ordering temperature, and can have the wrong sign where couplings compete.", "A coupling's neighbours are the number of such pairs that an atom of its first site has, on average.", "With the same couplings, quantum spins S would have mean-field and Curie–Weiss temperatures (S + 1)/S times as large as these classical ones.", "With a U the couplings and magnons may still be too strong. Classical spins order too low, which can hide that in the temperature.", "An element's sites are numbered as they come in the structure.", "The remaining notes are on the crystal's structure and ground state.", "A real form can lie above another if it is made at high pressure or temperature. DFT can also misrank two forms, as r²SCAN puts rutile above anatase, and hcp Co above bcc.", "In our tests on oxides, the gap in r²SCAN with a U missed measured ones by 0.5 eV on average, and was about as often too wide as too narrow.", "r²SCAN+U can choose the wrong magnetic order, or give one to a crystal that really has none."], "structure": {"cell": {"a": 9.802, "b": 8.846, "c": 6.821, "beta": 107.36}, "sites": [["Cr", "4g", 0, 0.1796, 0], ["Cr", "4i", 0.2024, 0, 0.3575], ["V", "4h", 0, 0.2514, 0.5], ["V", "4i", 0.2743, 0, 0.8986], ["O", "4i", 0.1395, 0, 0.0408], ["O", "4i", 0.2069, 0, 0.6401], ["O", "8j", 0.0456, 0.153, 0.2996], ["O", "8j", 0.1347, 0.3402, 0.0274], ["O", "8j", 0.1447, 0.3535, 0.6107]], "relaxed_in": "r²SCAN+U (U = 1 eV on Cr and 1 eV on V)", "starting_structure": "a measured one from the Crystallography Open Database"}, "values": {"neel_temperature_K": 33, "mean_field_temperature_K": 44, "curie_weiss_temperature_K": 20, "model_keeps_the_order": true, "magnon_bandwidth_meV": 11, "fastest_magnon_speed_km_per_s": 1.8, "slowest_magnon_speed_km_per_s": 1.4, "mean_spins_with_what_they_induce_μB": {"Cr1": 3.0, "Cr2": 3.0}, "chief_couplings": [{"pair": "Cr1–Cr2", "distance_Å": 3.09, "neighbours": 2, "spins": "parallel", "J_meV": 1.82}, {"pair": "Cr1–Cr2", "distance_Å": 5.17, "neighbours": 2, "spins": "parallel", "J_meV": 0.63}, {"pair": "Cr1–Cr2", "distance_Å": 5.3, "neighbours": 2, "spins": "opposed", "J_meV": -0.87}, {"pair": "Cr1–Cr2", "distance_Å": 5.55, "neighbours": 2, "spins": "opposed", "J_meV": -0.28}, {"pair": "Cr1–Cr1", "distance_Å": 3.18, "neighbours": 1, "spins": "parallel", "J_meV": 3.03}, {"pair": "Cr1–Cr1", "distance_Å": 5.06, "neighbours": 2, "spins": "parallel", "J_meV": -0.18}, {"pair": "Cr1–Cr1", "distance_Å": 5.67, "neighbours": 1, "spins": "parallel", "J_meV": -1.14}, {"pair": "Cr1–Cr1", "distance_Å": 6.6, "neighbours": 4, "spins": "parallel", "J_meV": 0.55}, {"pair": "Cr1–Cr1", "distance_Å": 6.82, "neighbours": 2, "spins": "opposed", "J_meV": -0.25}, {"pair": "Cr2–Cr2", "distance_Å": 4.81, "neighbours": 2, "spins": "opposed", "J_meV": -0.52}, {"pair": "Cr2–Cr2", "distance_Å": 4.91, "neighbours": 1, "spins": "opposed", "J_meV": 0.18}, {"pair": "Cr2–Cr2", "distance_Å": 5.29, "neighbours": 1, "spins": "parallel", "J_meV": 0.17}, {"pair": "Cr2–Cr2", "distance_Å": 5.57, "neighbours": 1, "spins": "opposed", "J_meV": -1.15}, {"pair": "Cr2–Cr2", "distance_Å": 6.6, "neighbours": 4, "spins": "parallel", "J_meV": 0.71}, {"pair": "Cr2–Cr2", "distance_Å": 6.82, "neighbours": 2, "spins": "opposed", "J_meV": 0.4}]}, "measured": ["Measured on CrVO4 (Cmcm): Néel temperature 50 K.", "Measured on CrVO4 (CrVO4 type, Cmcm): Néel temperature 50 K (approximate).", "Measured on CrVO4 (Cmcm): Néel temperature 51 K."], "ground_state": {"method": "r²SCAN+U", "program": "dft", "energy_above_hull_meV_per_atom": 12, "magnetic_order": "antiferromagnetic"}, "notes_on_the_results": {"notes": ["They are fitted to E = −Σ J e·e over pairs of unit vectors, so a positive J favours parallel spins. There are 16 couplings, out to 6.9 Å, which take in those of longer bonds. Of the couplings, 1 is too small to tell from none, and taken as none. The fit misses the energies by 0.02 meV per spin, where those energies span 8.0 meV per spin.", "All of one atom's couplings add up to: Cr1 +11.4, Cr2 +11.4 meV. In such a sum each counts as positive where it favours this order. In the model, parallel spins lie 3.1 meV per spin above this order, with the structure held.", "In the model this order is stable against every small turn, so no spiral, canting or other order lies lower.", "The remaining notes are on the crystal's structure and ground state.", "The crystal lies 12 meV per atom above another structure of this formula, a measured one (COD 1537316) in space group Cmcm."]}, "run_times": {"this_property": ["r²SCAN+U single point, 25 runs (spin-polarised): from 7 s (24 atoms, 45 k-points) to 27 s (48 atoms, 18 k-points) on 16 vCPUs (AMD EPYC), summing to 7.8 min.", "UppASD, classical Heisenberg Monte Carlo temperature scan with the model's ground state and spin waves (8 spins and 74 couplings per cell, supercells of some thousands of spins): 23 s on 16 vCPUs (AMD EPYC).", "Together these used 2.2 vCPU-hours."]}}